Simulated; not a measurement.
{"formula": "Ba2SnGe3", "space_group": "Fmmm", "property": "relaxed structure and formation energy", "method": {"name": "r²SCAN", "program": "dft", "known_error": "On alloys and other crystals with few anions or none in our tests, it missed measured formation enthalpies by 0.05 eV per atom and volumes by 1.5% on average. Its competing phases and elements may have used any of our builds. Put on one zero, their energies agreed within 0.13 meV per atom in nine of ten, but about one magnetic run in fifty ended in another state."}, "notes": ["A learned potential took the relaxation's first steps, and DFT finished it. No distortion of lower symmetry was looked for, except any that an order of spins or orbitals brings, so the crystal may be unstable against one.", "The values with spin–orbit coupling rest on a further run, with no atom moved. All the others leave it out.", "The hull is built from a list of measured and predicted phases of these elements, in the same method. Most of those were relaxed by a learned potential and then loosely by DFT, which in a few left the potential's cell as it was.", "The states at the Fermi level are averaged over about 0.1 eV.", "A label such as Ba1 counts that element's sites, in the structure's order.", "The formation energy is relative to bcc Ba, grey Sn and diamond Ge.", "Our list of phases has no other structure of this formula, so none was compared.", "r²SCAN puts grey tin, the reference for Sn, about 0.1 eV per atom too far below white tin, the metal (against the real difference in Mehl et al., arXiv:2010.07168). So a metal's formation energy can be about 0.1 eV too high for each Sn atom, as our fit to measured intermetallics also finds, with a wide scatter. That changes its energy above the hull only where elemental Sn is a competing phase."], "values": {"formation_energy_eV_per_atom": -0.545, "energy_above_hull_meV_per_atom": 103, "cohesive_energy_eV_per_atom": 3.71, "band_gap_eV": 0.0, "states_at_fermi_level_per_eV_per_atom": 0.43, "unenhanced_sommerfeld_coefficient_mJ_per_K2_per_mol_of_atoms": 1.02, "density_g_per_cm3": 5.5, "volume_Å3_per_atom": 30.78, "magnetic_order": "none", "formation_energy_with_spin_orbit_eV_per_atom": -0.546, "band_gap_with_spin_orbit_eV": 0.0, "states_at_fermi_level_with_spin_orbit_per_eV_per_atom": 0.43, "dimensions_of_bonding": 3, "is_polar": false, "nearest_neighbours_Å": {"Ge–Ge": 2.52, "Sn–Ge": 2.74, "Ba–Ge": 3.49, "Ba–Sn": 3.61}, "neighbours": {"Ba1": "4 Sn at 3.61 Å, 8 Ge (4 at 3.65 and 4 at 3.91 Å) and 2 Ba at 4.33 Å", "Ba2": "10 Ge (4 at 3.49, 4 at 3.58 and 2 at 3.70 Å) and 2 Sn at 3.75 Å", "Sn": "3 Ge (2 at 2.74 and 1 at 3.05 Å) and 6 Ba (4 at 3.61 and 2 at 3.75 Å)", "Ge1": "2 Ge at 2.52 Å (111° apart), 1 Sn at 3.05 Å and 6 Ba (4 at 3.65 and 2 at 3.70 Å)", "Ge2": "2 Ge at 2.52 and 2.57 Å, 1 Sn at 2.74 Å and 6 Ba (2 at 3.49, 2 at 3.58 and 2 at 3.91 Å)"}, "lowest_mixture_of_other_formulas": [{"formula": "BaGe2", "space_group": "Pnma", "share_of_atoms": 0.75, "formation_energy_eV_per_atom": -0.631, "structure_is_from": "the Materials Project"}, {"formula": "BaSn2", "space_group": "P-3m1", "share_of_atoms": 0.25, "formation_energy_eV_per_atom": -0.696, "structure_is_from": "the Materials Project"}], "energy_above_that_mixture_meV_per_atom": 103}, "structure": {"cell": {"a": 8.658, "b": 9.925, "c": 17.194}, "sites": [["Ba", "8f", 0.25, 0.25, 0.25], ["Ba", "8h", 0, 0.2478, 0], ["Sn", "8i", 0, 0, 0.1645], ["Ge", "8i", 0, 0, 0.3418], ["Ge", "16n", 0.2393, 0, 0.4254]], "relaxed_in": "r²SCAN", "before_relaxation": {"source": "a calculated one from the Alexandria database", "space_group": "Fmmm", "cell": {"a": 9.588, "b": 9.832, "c": 15.882}, "sites": [["Ba", "8f", 0.25, 0.25, 0.25], ["Ba", "8h", 0, 0.25, 0], ["Sn", "8i", 0, 0, 0.1664], ["Ge", "8i", 0, 0, 0.342], ["Ge", "16n", 0.2392, 0, 0.4187]]}}, "notes_on_the_results": {"notes": ["No moments survive from a start with parallel spins."]}, "run_times": {"relaxation_and_ground_state": ["The learned potential PET-MAD, first guess at the structure, which DFT may not use (12 atoms): 10 s on 4 vCPUs (Intel Xeon).", "r²SCAN single point, 3 runs (12 atoms): from 14 s (96 k-points, light settings) to 23 s (96 k-points, spin-polarised, light settings) on 4 vCPUs (AMD EPYC), summing to 53 s.", "r²SCAN single point (12 atoms, 256 k-points): 9 s on 16 vCPUs (AMD EPYC).", "r²SCAN relaxation, 2 runs (12 atoms, 128 k-points): 16 s (6 steps) and 23 s (10 steps) on 16 vCPUs (AMD EPYC).", "r²SCAN single point with band energies (12 atoms, 128 k-points, bands at 110 k-points): 16 s on 16 vCPUs (AMD EPYC).", "r²SCAN single point with density of states (12 atoms, 63 k-points, 504-point k-mesh for the density of states): 15 s on 16 vCPUs (AMD EPYC).", "r²SCAN+SOC single point with density of states (12 atoms, 63 k-points, 504-point k-mesh for the density of states): 45 s on 16 vCPUs (AMD EPYC).", "Together these used 37 vCPU-minutes."]}}